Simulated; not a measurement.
{"formula": "Ag5Mn2F12", "space_group": "C2/m", "property": "Bader charges", "method": {"name": "r²SCAN+U (U = 1.7 eV on Mn), with Bader's analysis of the density", "program": "our DFT code", "known_error": "In our tests on over 100 crystals, our DFT code's and VASP's mean charges of an element differed by 0.01 e in the median, and by about 0.3 e at most, in perchlorates, where our DFT code's match a calculation with all the electrons."}, "notes": ["Sites are numbered by element in the order of the structure's list, and are given only where an element's atoms differ by 0.05 e or more.", "A Bader charge is not an oxidation state: in a salt it's usually smaller, and in an alloy it also counts how the atoms share the space.", "Our own script averages the atoms' charges, and gives any maximum of the density on a bond between two like atoms of a non-metal or metalloid to those atoms.", "The remaining notes are on the crystal's structure and ground state.", "r²SCAN+U can choose the wrong magnetic order, or give one to a crystal that really has none."], "caution": "The crystal's structure or ground state is in some doubt; see the notes after the results.", "structure": {"cell": {"a": 12.522, "b": 6.222, "c": 7.481, "beta": 109.2}, "sites": [["Ag", "2a", 0, 0, 0], ["Ag", "4i", 0.2925, 0, 0.0989], ["Ag", "4i", 0.304, 0, 0.6961], ["Mn", "4h", 0, 0.2495, 0.5], ["F", "4i", 0.009, 0, 0.6738], ["F", "4i", 0.4935, 0, 0.322], ["F", "8j", 0.1342, 0.2315, 0.0634], ["F", "8j", 0.1531, 0.2584, 0.5679]], "relaxed_in": "r²SCAN+U (U = 1.7 eV on Mn)", "starting_structure": "a calculated one from the Alexandria database"}, "values": {"mean_charges_e": {"Ag": 0.91, "Mn": 2.02, "F": -0.71}, "charges_of_unlike_sites_e": {"Ag1": 1.2, "Ag2": 0.82, "Ag3": 0.85, "F1": -0.75, "F2": -0.75, "F3": -0.7, "F4": -0.69}, "mean_basin_volumes_Å3": {"Ag": 18.5, "Mn": 7.7, "F": 13.8}}, "ground_state": {"method": "r²SCAN+U", "program": "our DFT code", "energy_above_hull_meV_per_atom": 50, "magnetic_order": "ferrimagnetic", "kind_of_order_is_decided_in_this_method": false}, "notes_on_the_results": {"notes": ["The remaining notes are on the crystal's structure and ground state.", "The magnetic order is undecided, since the lowest states are too close to rank with confidence.", "The gap depends on the order: in r²SCAN+U and on the same k-points, another state, with opposed spins and no net moment, has a gap that is 0.05 eV wider.", "The crystal has moments on Ag, which has no U, and in our tests on such compounds the gap in r²SCAN+U was typically a third of HSE06's."]}, "run_times": {"this_property": ["Our DFT code, r²SCAN+U single point with Bader charges (19 atoms, 144 k-points, spin-polarised): 45 s on 16 vCPUs (AMD EPYC)."]}}